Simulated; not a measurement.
{"series": "N atoms in place of O in amorphous In–Ga–Zn oxides in which Zn is 2/3 of the cations", "what_changes": "how much of the rest is Ga, in place of In, and the rate of cooling where the members' names differ in it", "about": "These values are gathered from the members' own records, and the series may have further members that aren't given here. A pair of members is compared in the methods that have both. The methods disagree on it if two put it in opposite orders, each by more than any stated margin, and it's otherwise too close to tell if one is within that margin. Signs are counted likewise. A percentage is null where the mean size is within the margin. Agreement between methods doesn't show that they're right.", "quantities": [{"quantity": "the mean over sites of the level (+1/−1) from the conduction edge, in eV", "methods_and_checks": ["Plane-wave PAW DFT in our DFT code, in periodic amorphous cells of about 72 metal atoms that a learned potential quenched and r²SCAN relaxed. r²SCAN found the structures, and the hybrids are single points there. DD-PBE0 has 1/ε∞ of exact exchange, and HISS is a double range-separated hybrid. Each site is an O that was chosen at random, apart from its cell's others. \"HSE06, relaxed\" is no single point, but has each structure converged again in HSE06. At each charge DFT relaxed starting structures about the site. Where a first round of those gave a form of the wanted sort, with an even number of electrons, a learned potential proposed more. The lowest form of that sort was taken, which needn't be the lowest in the cell. Where hops were searched, it then settled, step by step, into any lower minimum that it reaches with its charge kept, either over less than 0.2 eV or, if that minimum is no hop away, by a way no higher than its lowest hop. The film wasn't annealed about it. At −1 it's the ion N³⁻ at the chosen O's site, or within 2.5 Å of it. At 0 that N has one hole, and at +1 it's bonded to a neighbouring O, wherever the two then lie. A lone N with two holes, or one that is bonded to several O, wasn't searched. A single hole counts as trapped if two atoms have at least 0.45 of its spin in r²SCAN, by Hirshfeld's moments. r²SCAN tends to spread a hole, and to distort the film too little about it. It may find none where a hybrid would, and the hybrids' single points may bind one too weakly. That, or a missed form, would make the correlation energy U too low. A formation energy has the Fermi level at the same method's conduction edge, counts N from ½N₂ and O from ½O₂ at rest, and has Kumagai and Oba's correction for a charge's images. A level (q/q′) is the Fermi level at which those charges' lowest forms tie. Unless they say otherwise, levels are counted from the same method's conduction edge in the perfect cell, with its atoms at rest, so a positive one is in the band. The valence edge is that cell's highest filled level, and a level under it means that the holes would rather be in the band. Two charges' forms may lie at different places, and what is calculated from both then includes the energy of that move. A site that has no such form, as one that traps nothing, has no value. Two sites that lead to one form count once. The methods share their sites, so they can agree on a difference that is only the sites' scatter. At 30 sites of ten such defects in three compositions, r²SCAN's search was repeated with up to twice the starts and other random shakes. Of their 55 forms, 51 kept their energy within 0.05 eV. The other four differed by 0.3 to 0.5 eV (20 to 35% of r²SCAN's mean gap), two each way, so a search can miss a lower form. In cells four times as large, relaxed again in r²SCAN at the lower cutoff and with no new search, 55 formation energies moved by 0.13 eV, and 39 levels by 0.12 (root mean squares; both about 9% of that gap). Those of charged added O, of two holes and of two trapped electrons moved by up to 0.5. At the same structures, 16 r²SCAN levels differed in VASP by 0.04 eV, and 47 formation energies by 0.08 (root mean squares; 3 and 6% of that gap). From each method's conduction edge, 27 two-electron levels of added O, and of N, F or Cl in an O's place, lay on average 0.60 eV higher in r²SCAN than in the RPA with G₀W₀'s edge, and 0.42 higher in HSE06 (20 and 14% of G₀W₀'s gap). DD-PBE0's and HISS's differed from the RPA's by 2 and 4% of it (root mean squares). No energy or level of this defect in an amorphous film was compared with a measurement, so those and their trends with composition are unchecked. In crystals, the enthalpies of making Zn₃N₂, GaN and InN from their metals' oxides and N₂, with O₂ given off, were compared with measured ones, at 298 K and with r²SCAN's harmonic modes. HSE06's were 8% too low (0.39 eV for each N; a root mean square), which misses our bar of 0.2 eV, DD-PBE0's 8%, r²SCAN's 6% and HISS's 3%. HSE06's changes between metals were off by 22% of the measured changes, within our bar of 50%. In crystalline ZnO, the (0/−1) level's depth under the conduction edge was compared with a measured optical threshold. HSE06's was 45% too shallow (0.95 eV), which misses our bar of 0.3 eV, r²SCAN's 72%, DD-PBE0's 30% and HISS's 27%, though a threshold can overstate a level's depth. There HSE06 puts most of the neutral form's hole on N, as is observed. The level's change between oxides is unchecked. HSE06's gap of amorphous InGaZnO₄ is 21% under measured ones, and DD-PBE0's and HISS's are 8 to 9% over."], "members": [{"member": "In:Ga:Zn = 1:0:2, cooled at 10 K/ps", "note": "Over 13 of 14 sites, with a standard error of about 0.06.", "r²SCAN": -0.33, "HSE06": -0.49, "DD-PBE0": -0.79, "HISS": -0.89, "HSE06, relaxed": -0.51}, {"member": "In:Ga:Zn = 1:1:4, cooled at 10 K/ps", "note": "Over 12 of 12 sites, with a standard error of about 0.06.", "r²SCAN": -0.59, "HSE06": -0.79, "DD-PBE0": -1.18, "HISS": -1.17, "HSE06, relaxed": -0.81}, {"member": "In:Ga:Zn = 0:1:2, cooled at 30 K/ps", "note": "Over 14 of 14 sites, with a standard error of about 0.07.", "r²SCAN": -1.01, "HSE06": -1.26, "DD-PBE0": -1.77, "HISS": -1.65, "HSE06, relaxed": -1.27}], "agreement": {"margin": 0.1, "all methods": {"on_each_member's_sign": {"agree": 3, "disagree": 0}, "on_each_pair's_order": {"agree": 3, "disagree": 0}}, "HSE06 against r²SCAN": {"on_each_member's_sign": {"agree": 3, "disagree": 0}, "on_each_pair's_order": {"agree": 3, "disagree": 0}, "mean_difference": -0.203, "mean_absolute_difference_as_percent_of_the_mean_size": 31.6, "mean_absolute_difference_in_changes_between_members_as_percent_of_their_mean_size": 13.2}, "DD-PBE0 against r²SCAN": {"on_each_member's_sign": {"agree": 3, "disagree": 0}, "on_each_pair's_order": {"agree": 3, "disagree": 0}, "mean_difference": -0.603, "mean_absolute_difference_as_percent_of_the_mean_size": 93.8, "mean_absolute_difference_in_changes_between_members_as_percent_of_their_mean_size": 44.1}, "HISS against r²SCAN": {"on_each_member's_sign": {"agree": 3, "disagree": 0}, "on_each_pair's_order": {"agree": 3, "disagree": 0}, "mean_difference": -0.593, "mean_absolute_difference_as_percent_of_the_mean_size": 92.2, "mean_absolute_difference_in_changes_between_members_as_percent_of_their_mean_size": 11.8}, "HSE06, relaxed against r²SCAN": {"on_each_member's_sign": {"agree": 3, "disagree": 0}, "on_each_pair's_order": {"agree": 3, "disagree": 0}, "mean_difference": -0.22, "mean_absolute_difference_as_percent_of_the_mean_size": 34.2, "mean_absolute_difference_in_changes_between_members_as_percent_of_their_mean_size": 11.8}}}, {"quantity": "the mean over sites of the level (+1/0) from the conduction edge, in eV", "methods_and_checks": ["Plane-wave PAW DFT in our DFT code, in periodic amorphous cells of about 72 metal atoms that a learned potential quenched and r²SCAN relaxed. r²SCAN found the structures, and the hybrids are single points there. DD-PBE0 has 1/ε∞ of exact exchange, and HISS is a double range-separated hybrid. Each site is an O that was chosen at random, apart from its cell's others. \"HSE06, relaxed\" is no single point, but has each structure converged again in HSE06. At each charge DFT relaxed starting structures about the site. Where a first round of those gave a form of the wanted sort, with an even number of electrons, a learned potential proposed more. The lowest form of that sort was taken, which needn't be the lowest in the cell. Where hops were searched, it then settled, step by step, into any lower minimum that it reaches with its charge kept, either over less than 0.2 eV or, if that minimum is no hop away, by a way no higher than its lowest hop. The film wasn't annealed about it. At −1 it's the ion N³⁻ at the chosen O's site, or within 2.5 Å of it. At 0 that N has one hole, and at +1 it's bonded to a neighbouring O, wherever the two then lie. A lone N with two holes, or one that is bonded to several O, wasn't searched. A single hole counts as trapped if two atoms have at least 0.45 of its spin in r²SCAN, by Hirshfeld's moments. r²SCAN tends to spread a hole, and to distort the film too little about it. It may find none where a hybrid would, and the hybrids' single points may bind one too weakly. That, or a missed form, would make the correlation energy U too low. A formation energy has the Fermi level at the same method's conduction edge, counts N from ½N₂ and O from ½O₂ at rest, and has Kumagai and Oba's correction for a charge's images. A level (q/q′) is the Fermi level at which those charges' lowest forms tie. Unless they say otherwise, levels are counted from the same method's conduction edge in the perfect cell, with its atoms at rest, so a positive one is in the band. The valence edge is that cell's highest filled level, and a level under it means that the holes would rather be in the band. Two charges' forms may lie at different places, and what is calculated from both then includes the energy of that move. A site that has no such form, as one that traps nothing, has no value. Two sites that lead to one form count once. The methods share their sites, so they can agree on a difference that is only the sites' scatter. At 30 sites of ten such defects in three compositions, r²SCAN's search was repeated with up to twice the starts and other random shakes. Of their 55 forms, 51 kept their energy within 0.05 eV. The other four differed by 0.3 to 0.5 eV (20 to 35% of r²SCAN's mean gap), two each way, so a search can miss a lower form. In cells four times as large, relaxed again in r²SCAN at the lower cutoff and with no new search, 55 formation energies moved by 0.13 eV, and 39 levels by 0.12 (root mean squares; both about 9% of that gap). Those of charged added O, of two holes and of two trapped electrons moved by up to 0.5. At the same structures, 16 r²SCAN levels differed in VASP by 0.04 eV, and 47 formation energies by 0.08 (root mean squares; 3 and 6% of that gap). From each method's conduction edge, 27 two-electron levels of added O, and of N, F or Cl in an O's place, lay on average 0.60 eV higher in r²SCAN than in the RPA with G₀W₀'s edge, and 0.42 higher in HSE06 (20 and 14% of G₀W₀'s gap). DD-PBE0's and HISS's differed from the RPA's by 2 and 4% of it (root mean squares). No energy or level of this defect in an amorphous film was compared with a measurement, so those and their trends with composition are unchecked. In crystals, the enthalpies of making Zn₃N₂, GaN and InN from their metals' oxides and N₂, with O₂ given off, were compared with measured ones, at 298 K and with r²SCAN's harmonic modes. HSE06's were 8% too low (0.39 eV for each N; a root mean square), which misses our bar of 0.2 eV, DD-PBE0's 8%, r²SCAN's 6% and HISS's 3%. HSE06's changes between metals were off by 22% of the measured changes, within our bar of 50%. In crystalline ZnO, the (0/−1) level's depth under the conduction edge was compared with a measured optical threshold. HSE06's was 45% too shallow (0.95 eV), which misses our bar of 0.3 eV, r²SCAN's 72%, DD-PBE0's 30% and HISS's 27%, though a threshold can overstate a level's depth. There HSE06 puts most of the neutral form's hole on N, as is observed. The level's change between oxides is unchecked. HSE06's gap of amorphous InGaZnO₄ is 21% under measured ones, and DD-PBE0's and HISS's are 8 to 9% over."], "members": [{"member": "In:Ga:Zn = 1:0:2, cooled at 10 K/ps", "note": "Over 13 of 14 sites, with a standard error of about 0.11.", "r²SCAN": -0.4, "HSE06": -0.39, "DD-PBE0": -0.7, "HISS": -0.91, "HSE06, relaxed": -0.42}, {"member": "In:Ga:Zn = 1:1:4, cooled at 10 K/ps", "note": "Over 12 of 12 sites, with a standard error of about 0.13.", "r²SCAN": -0.83, "HSE06": -0.88, "DD-PBE0": -1.29, "HISS": -1.42, "HSE06, relaxed": -0.9}, {"member": "In:Ga:Zn = 0:1:2, cooled at 30 K/ps", "note": "Over 14 of 14 sites, with a standard error of about 0.11.", "r²SCAN": -1.3, "HSE06": -1.38, "DD-PBE0": -1.92, "HISS": -1.89, "HSE06, relaxed": -1.4}], "agreement": {"margin": 0.18, "all methods": {"on_each_member's_sign": {"agree": 3, "disagree": 0}, "on_each_pair's_order": {"agree": 3, "disagree": 0}}, "HSE06 against r²SCAN": {"on_each_member's_sign": {"agree": 3, "disagree": 0}, "on_each_pair's_order": {"agree": 3, "disagree": 0}, "mean_difference": -0.04, "mean_absolute_difference_as_percent_of_the_mean_size": 5.5, "mean_absolute_difference_in_changes_between_members_as_percent_of_their_mean_size": 10.0}, "DD-PBE0 against r²SCAN": {"on_each_member's_sign": {"agree": 3, "disagree": 0}, "on_each_pair's_order": {"agree": 3, "disagree": 0}, "mean_difference": -0.46, "mean_absolute_difference_as_percent_of_the_mean_size": 54.5, "mean_absolute_difference_in_changes_between_members_as_percent_of_their_mean_size": 35.6}, "HISS against r²SCAN": {"on_each_member's_sign": {"agree": 3, "disagree": 0}, "on_each_pair's_order": {"agree": 3, "disagree": 0}, "mean_difference": -0.563, "mean_absolute_difference_as_percent_of_the_mean_size": 66.8, "mean_absolute_difference_in_changes_between_members_as_percent_of_their_mean_size": 8.9}, "HSE06, relaxed against r²SCAN": {"on_each_member's_sign": {"agree": 3, "disagree": 0}, "on_each_pair's_order": {"agree": 3, "disagree": 0}, "mean_difference": -0.0633, "mean_absolute_difference_as_percent_of_the_mean_size": 7.5, "mean_absolute_difference_in_changes_between_members_as_percent_of_their_mean_size": 8.9}}}, {"quantity": "the mean over sites of the level (0/−1) from the conduction edge, in eV", "methods_and_checks": ["Plane-wave PAW DFT in our DFT code, in periodic amorphous cells of about 72 metal atoms that a learned potential quenched and r²SCAN relaxed. r²SCAN found the structures, and the hybrids are single points there. DD-PBE0 has 1/ε∞ of exact exchange, and HISS is a double range-separated hybrid. Each site is an O that was chosen at random, apart from its cell's others. \"HSE06, relaxed\" is no single point, but has each structure converged again in HSE06. At each charge DFT relaxed starting structures about the site. Where a first round of those gave a form of the wanted sort, with an even number of electrons, a learned potential proposed more. The lowest form of that sort was taken, which needn't be the lowest in the cell. Where hops were searched, it then settled, step by step, into any lower minimum that it reaches with its charge kept, either over less than 0.2 eV or, if that minimum is no hop away, by a way no higher than its lowest hop. The film wasn't annealed about it. At −1 it's the ion N³⁻ at the chosen O's site, or within 2.5 Å of it. At 0 that N has one hole, and at +1 it's bonded to a neighbouring O, wherever the two then lie. A lone N with two holes, or one that is bonded to several O, wasn't searched. A single hole counts as trapped if two atoms have at least 0.45 of its spin in r²SCAN, by Hirshfeld's moments. r²SCAN tends to spread a hole, and to distort the film too little about it. It may find none where a hybrid would, and the hybrids' single points may bind one too weakly. That, or a missed form, would make the correlation energy U too low. A formation energy has the Fermi level at the same method's conduction edge, counts N from ½N₂ and O from ½O₂ at rest, and has Kumagai and Oba's correction for a charge's images. A level (q/q′) is the Fermi level at which those charges' lowest forms tie. Unless they say otherwise, levels are counted from the same method's conduction edge in the perfect cell, with its atoms at rest, so a positive one is in the band. The valence edge is that cell's highest filled level, and a level under it means that the holes would rather be in the band. Two charges' forms may lie at different places, and what is calculated from both then includes the energy of that move. A site that has no such form, as one that traps nothing, has no value. Two sites that lead to one form count once. The methods share their sites, so they can agree on a difference that is only the sites' scatter. At 30 sites of ten such defects in three compositions, r²SCAN's search was repeated with up to twice the starts and other random shakes. Of their 55 forms, 51 kept their energy within 0.05 eV. The other four differed by 0.3 to 0.5 eV (20 to 35% of r²SCAN's mean gap), two each way, so a search can miss a lower form. In cells four times as large, relaxed again in r²SCAN at the lower cutoff and with no new search, 55 formation energies moved by 0.13 eV, and 39 levels by 0.12 (root mean squares; both about 9% of that gap). Those of charged added O, of two holes and of two trapped electrons moved by up to 0.5. At the same structures, 16 r²SCAN levels differed in VASP by 0.04 eV, and 47 formation energies by 0.08 (root mean squares; 3 and 6% of that gap). From each method's conduction edge, 27 two-electron levels of added O, and of N, F or Cl in an O's place, lay on average 0.60 eV higher in r²SCAN than in the RPA with G₀W₀'s edge, and 0.42 higher in HSE06 (20 and 14% of G₀W₀'s gap). DD-PBE0's and HISS's differed from the RPA's by 2 and 4% of it (root mean squares). No energy or level of this defect in an amorphous film was compared with a measurement, so those and their trends with composition are unchecked. In crystals, the enthalpies of making Zn₃N₂, GaN and InN from their metals' oxides and N₂, with O₂ given off, were compared with measured ones, at 298 K and with r²SCAN's harmonic modes. HSE06's were 8% too low (0.39 eV for each N; a root mean square), which misses our bar of 0.2 eV, DD-PBE0's 8%, r²SCAN's 6% and HISS's 3%. HSE06's changes between metals were off by 22% of the measured changes, within our bar of 50%. In crystalline ZnO, the (0/−1) level's depth under the conduction edge was compared with a measured optical threshold. HSE06's was 45% too shallow (0.95 eV), which misses our bar of 0.3 eV, r²SCAN's 72%, DD-PBE0's 30% and HISS's 27%, though a threshold can overstate a level's depth. There HSE06 puts most of the neutral form's hole on N, as is observed. The level's change between oxides is unchecked. HSE06's gap of amorphous InGaZnO₄ is 21% under measured ones, and DD-PBE0's and HISS's are 8 to 9% over."], "members": [{"member": "In:Ga:Zn = 1:0:2, cooled at 10 K/ps", "note": "Over 14 of 14 sites, with a standard error of about 0.08.", "r²SCAN": -0.26, "HSE06": -0.59, "DD-PBE0": -0.89, "HISS": -0.88, "HSE06, relaxed": -0.61}, {"member": "In:Ga:Zn = 1:1:4, cooled at 10 K/ps", "note": "Over 12 of 12 sites, with a standard error of about 0.09.", "r²SCAN": -0.34, "HSE06": -0.69, "DD-PBE0": -1.06, "HISS": -0.93, "HSE06, relaxed": -0.72}, {"member": "In:Ga:Zn = 0:1:2, cooled at 30 K/ps", "note": "Over 14 of 14 sites, with a standard error of about 0.09.", "r²SCAN": -0.72, "HSE06": -1.13, "DD-PBE0": -1.62, "HISS": -1.41, "HSE06, relaxed": -1.14}], "agreement": {"margin": 0.13, "all methods": {"on_each_member's_sign": {"agree": 3, "disagree": 0}, "on_each_pair's_order": {"agree": 2, "disagree": 0, "too_close_to_tell": 1}}, "HSE06 against r²SCAN": {"on_each_member's_sign": {"agree": 3, "disagree": 0}, "on_each_pair's_order": {"agree": 2, "disagree": 0, "too_close_to_tell": 1}, "mean_difference": -0.363, "mean_absolute_difference_as_percent_of_the_mean_size": 82.6, "mean_absolute_difference_in_changes_between_members_as_percent_of_their_mean_size": 17.4}, "DD-PBE0 against r²SCAN": {"on_each_member's_sign": {"agree": 3, "disagree": 0}, "on_each_pair's_order": {"agree": 2, "disagree": 0, "too_close_to_tell": 1}, "mean_difference": -0.75, "mean_absolute_difference_as_percent_of_the_mean_size": 170.5, "mean_absolute_difference_in_changes_between_members_as_percent_of_their_mean_size": 58.7}, "HISS against r²SCAN": {"on_each_member's_sign": {"agree": 3, "disagree": 0}, "on_each_pair's_order": {"agree": 2, "disagree": 0, "too_close_to_tell": 1}, "mean_difference": -0.633, "mean_absolute_difference_as_percent_of_the_mean_size": 143.9, "mean_absolute_difference_in_changes_between_members_as_percent_of_their_mean_size": 21.7}, "HSE06, relaxed against r²SCAN": {"on_each_member's_sign": {"agree": 3, "disagree": 0}, "on_each_pair's_order": {"agree": 2, "disagree": 0, "too_close_to_tell": 1}, "mean_difference": -0.383, "mean_absolute_difference_as_percent_of_the_mean_size": 87.1, "mean_absolute_difference_in_changes_between_members_as_percent_of_their_mean_size": 15.2}}}, {"quantity": "the mean over sites of the level (+1/−1) over the valence edge, in eV", "methods_and_checks": ["Plane-wave PAW DFT in our DFT code, in periodic amorphous cells of about 72 metal atoms that a learned potential quenched and r²SCAN relaxed. r²SCAN found the structures, and the hybrids are single points there. DD-PBE0 has 1/ε∞ of exact exchange, and HISS is a double range-separated hybrid. Each site is an O that was chosen at random, apart from its cell's others. \"HSE06, relaxed\" is no single point, but has each structure converged again in HSE06. At each charge DFT relaxed starting structures about the site. Where a first round of those gave a form of the wanted sort, with an even number of electrons, a learned potential proposed more. The lowest form of that sort was taken, which needn't be the lowest in the cell. Where hops were searched, it then settled, step by step, into any lower minimum that it reaches with its charge kept, either over less than 0.2 eV or, if that minimum is no hop away, by a way no higher than its lowest hop. The film wasn't annealed about it. At −1 it's the ion N³⁻ at the chosen O's site, or within 2.5 Å of it. At 0 that N has one hole, and at +1 it's bonded to a neighbouring O, wherever the two then lie. A lone N with two holes, or one that is bonded to several O, wasn't searched. A single hole counts as trapped if two atoms have at least 0.45 of its spin in r²SCAN, by Hirshfeld's moments. r²SCAN tends to spread a hole, and to distort the film too little about it. It may find none where a hybrid would, and the hybrids' single points may bind one too weakly. That, or a missed form, would make the correlation energy U too low. A formation energy has the Fermi level at the same method's conduction edge, counts N from ½N₂ and O from ½O₂ at rest, and has Kumagai and Oba's correction for a charge's images. A level (q/q′) is the Fermi level at which those charges' lowest forms tie. Unless they say otherwise, levels are counted from the same method's conduction edge in the perfect cell, with its atoms at rest, so a positive one is in the band. The valence edge is that cell's highest filled level, and a level under it means that the holes would rather be in the band. Two charges' forms may lie at different places, and what is calculated from both then includes the energy of that move. A site that has no such form, as one that traps nothing, has no value. Two sites that lead to one form count once. The methods share their sites, so they can agree on a difference that is only the sites' scatter. At 30 sites of ten such defects in three compositions, r²SCAN's search was repeated with up to twice the starts and other random shakes. Of their 55 forms, 51 kept their energy within 0.05 eV. The other four differed by 0.3 to 0.5 eV (20 to 35% of r²SCAN's mean gap), two each way, so a search can miss a lower form. In cells four times as large, relaxed again in r²SCAN at the lower cutoff and with no new search, 55 formation energies moved by 0.13 eV, and 39 levels by 0.12 (root mean squares; both about 9% of that gap). Those of charged added O, of two holes and of two trapped electrons moved by up to 0.5. At the same structures, 16 r²SCAN levels differed in VASP by 0.04 eV, and 47 formation energies by 0.08 (root mean squares; 3 and 6% of that gap). From each method's conduction edge, 27 two-electron levels of added O, and of N, F or Cl in an O's place, lay on average 0.60 eV higher in r²SCAN than in the RPA with G₀W₀'s edge, and 0.42 higher in HSE06 (20 and 14% of G₀W₀'s gap). DD-PBE0's and HISS's differed from the RPA's by 2 and 4% of it (root mean squares). No energy or level of this defect in an amorphous film was compared with a measurement, so those and their trends with composition are unchecked. In crystals, the enthalpies of making Zn₃N₂, GaN and InN from their metals' oxides and N₂, with O₂ given off, were compared with measured ones, at 298 K and with r²SCAN's harmonic modes. HSE06's were 8% too low (0.39 eV for each N; a root mean square), which misses our bar of 0.2 eV, DD-PBE0's 8%, r²SCAN's 6% and HISS's 3%. HSE06's changes between metals were off by 22% of the measured changes, within our bar of 50%. In crystalline ZnO, the (0/−1) level's depth under the conduction edge was compared with a measured optical threshold. HSE06's was 45% too shallow (0.95 eV), which misses our bar of 0.3 eV, r²SCAN's 72%, DD-PBE0's 30% and HISS's 27%, though a threshold can overstate a level's depth. There HSE06 puts most of the neutral form's hole on N, as is observed. The level's change between oxides is unchecked. HSE06's gap of amorphous InGaZnO₄ is 21% under measured ones, and DD-PBE0's and HISS's are 8 to 9% over."], "members": [{"member": "In:Ga:Zn = 1:0:2, cooled at 10 K/ps", "note": "Over 13 of 14 sites, with a standard error of about 0.07.", "r²SCAN": 0.65, "HSE06": 1.58, "DD-PBE0": 1.96, "HISS": 2.07, "HSE06, relaxed": 1.61}, {"member": "In:Ga:Zn = 1:1:4, cooled at 10 K/ps", "note": "Over 12 of 12 sites, with a standard error of about 0.06.", "r²SCAN": 0.61, "HSE06": 1.58, "DD-PBE0": 2.1, "HISS": 2.08, "HSE06, relaxed": 1.6}, {"member": "In:Ga:Zn = 0:1:2, cooled at 30 K/ps", "note": "Over 14 of 14 sites, with a standard error of about 0.08.", "r²SCAN": 0.54, "HSE06": 1.51, "DD-PBE0": 2.21, "HISS": 2.02, "HSE06, relaxed": 1.52}], "agreement": {"margin": 0.11, "all methods": {"on_each_member's_sign": {"agree": 3, "disagree": 0}, "on_each_pair's_order": {"agree": 0, "disagree": 0, "too_close_to_tell": 3}}, "HSE06 against r²SCAN": {"on_each_member's_sign": {"agree": 3, "disagree": 0}, "on_each_pair's_order": {"agree": 0, "disagree": 0, "too_close_to_tell": 3}, "mean_difference": 0.957, "mean_absolute_difference_as_percent_of_the_mean_size": 159.4, "mean_absolute_difference_in_changes_between_members_as_percent_of_their_mean_size": null}, "DD-PBE0 against r²SCAN": {"on_each_member's_sign": {"agree": 3, "disagree": 0}, "on_each_pair's_order": {"agree": 0, "disagree": 0, "too_close_to_tell": 3}, "mean_difference": 1.49, "mean_absolute_difference_as_percent_of_the_mean_size": 248.3, "mean_absolute_difference_in_changes_between_members_as_percent_of_their_mean_size": null}, "HISS against r²SCAN": {"on_each_member's_sign": {"agree": 3, "disagree": 0}, "on_each_pair's_order": {"agree": 0, "disagree": 0, "too_close_to_tell": 3}, "mean_difference": 1.46, "mean_absolute_difference_as_percent_of_the_mean_size": 242.8, "mean_absolute_difference_in_changes_between_members_as_percent_of_their_mean_size": null}, "HSE06, relaxed against r²SCAN": {"on_each_member's_sign": {"agree": 3, "disagree": 0}, "on_each_pair's_order": {"agree": 0, "disagree": 0, "too_close_to_tell": 3}, "mean_difference": 0.977, "mean_absolute_difference_as_percent_of_the_mean_size": 162.8, "mean_absolute_difference_in_changes_between_members_as_percent_of_their_mean_size": null}}}, {"quantity": "the mean over sites of the level (+1/0) over the valence edge, in eV", "methods_and_checks": ["Plane-wave PAW DFT in our DFT code, in periodic amorphous cells of about 72 metal atoms that a learned potential quenched and r²SCAN relaxed. r²SCAN found the structures, and the hybrids are single points there. DD-PBE0 has 1/ε∞ of exact exchange, and HISS is a double range-separated hybrid. Each site is an O that was chosen at random, apart from its cell's others. \"HSE06, relaxed\" is no single point, but has each structure converged again in HSE06. At each charge DFT relaxed starting structures about the site. Where a first round of those gave a form of the wanted sort, with an even number of electrons, a learned potential proposed more. The lowest form of that sort was taken, which needn't be the lowest in the cell. Where hops were searched, it then settled, step by step, into any lower minimum that it reaches with its charge kept, either over less than 0.2 eV or, if that minimum is no hop away, by a way no higher than its lowest hop. The film wasn't annealed about it. At −1 it's the ion N³⁻ at the chosen O's site, or within 2.5 Å of it. At 0 that N has one hole, and at +1 it's bonded to a neighbouring O, wherever the two then lie. A lone N with two holes, or one that is bonded to several O, wasn't searched. A single hole counts as trapped if two atoms have at least 0.45 of its spin in r²SCAN, by Hirshfeld's moments. r²SCAN tends to spread a hole, and to distort the film too little about it. It may find none where a hybrid would, and the hybrids' single points may bind one too weakly. That, or a missed form, would make the correlation energy U too low. A formation energy has the Fermi level at the same method's conduction edge, counts N from ½N₂ and O from ½O₂ at rest, and has Kumagai and Oba's correction for a charge's images. A level (q/q′) is the Fermi level at which those charges' lowest forms tie. Unless they say otherwise, levels are counted from the same method's conduction edge in the perfect cell, with its atoms at rest, so a positive one is in the band. The valence edge is that cell's highest filled level, and a level under it means that the holes would rather be in the band. Two charges' forms may lie at different places, and what is calculated from both then includes the energy of that move. A site that has no such form, as one that traps nothing, has no value. Two sites that lead to one form count once. The methods share their sites, so they can agree on a difference that is only the sites' scatter. At 30 sites of ten such defects in three compositions, r²SCAN's search was repeated with up to twice the starts and other random shakes. Of their 55 forms, 51 kept their energy within 0.05 eV. The other four differed by 0.3 to 0.5 eV (20 to 35% of r²SCAN's mean gap), two each way, so a search can miss a lower form. In cells four times as large, relaxed again in r²SCAN at the lower cutoff and with no new search, 55 formation energies moved by 0.13 eV, and 39 levels by 0.12 (root mean squares; both about 9% of that gap). Those of charged added O, of two holes and of two trapped electrons moved by up to 0.5. At the same structures, 16 r²SCAN levels differed in VASP by 0.04 eV, and 47 formation energies by 0.08 (root mean squares; 3 and 6% of that gap). From each method's conduction edge, 27 two-electron levels of added O, and of N, F or Cl in an O's place, lay on average 0.60 eV higher in r²SCAN than in the RPA with G₀W₀'s edge, and 0.42 higher in HSE06 (20 and 14% of G₀W₀'s gap). DD-PBE0's and HISS's differed from the RPA's by 2 and 4% of it (root mean squares). No energy or level of this defect in an amorphous film was compared with a measurement, so those and their trends with composition are unchecked. In crystals, the enthalpies of making Zn₃N₂, GaN and InN from their metals' oxides and N₂, with O₂ given off, were compared with measured ones, at 298 K and with r²SCAN's harmonic modes. HSE06's were 8% too low (0.39 eV for each N; a root mean square), which misses our bar of 0.2 eV, DD-PBE0's 8%, r²SCAN's 6% and HISS's 3%. HSE06's changes between metals were off by 22% of the measured changes, within our bar of 50%. In crystalline ZnO, the (0/−1) level's depth under the conduction edge was compared with a measured optical threshold. HSE06's was 45% too shallow (0.95 eV), which misses our bar of 0.3 eV, r²SCAN's 72%, DD-PBE0's 30% and HISS's 27%, though a threshold can overstate a level's depth. There HSE06 puts most of the neutral form's hole on N, as is observed. The level's change between oxides is unchecked. HSE06's gap of amorphous InGaZnO₄ is 21% under measured ones, and DD-PBE0's and HISS's are 8 to 9% over."], "members": [{"member": "In:Ga:Zn = 1:0:2, cooled at 10 K/ps", "note": "Over 13 of 14 sites, with a standard error of about 0.12.", "r²SCAN": 0.57, "HSE06": 1.68, "DD-PBE0": 2.05, "HISS": 2.06, "HSE06, relaxed": 1.7}, {"member": "In:Ga:Zn = 1:1:4, cooled at 10 K/ps", "note": "Over 12 of 12 sites, with a standard error of about 0.12.", "r²SCAN": 0.36, "HSE06": 1.49, "DD-PBE0": 1.98, "HISS": 1.84, "HSE06, relaxed": 1.52}, {"member": "In:Ga:Zn = 0:1:2, cooled at 30 K/ps", "note": "Over 14 of 14 sites, with a standard error of about 0.11.", "r²SCAN": 0.25, "HSE06": 1.38, "DD-PBE0": 2.06, "HISS": 1.78, "HSE06, relaxed": 1.4}], "agreement": {"margin": 0.17, "all methods": {"on_each_member's_sign": {"agree": 3, "disagree": 0}, "on_each_pair's_order": {"agree": 0, "disagree": 0, "too_close_to_tell": 3}}, "HSE06 against r²SCAN": {"on_each_member's_sign": {"agree": 3, "disagree": 0}, "on_each_pair's_order": {"agree": 2, "disagree": 0, "too_close_to_tell": 1}, "mean_difference": 1.12, "mean_absolute_difference_as_percent_of_the_mean_size": 285.6, "mean_absolute_difference_in_changes_between_members_as_percent_of_their_mean_size": 6.3}, "DD-PBE0 against r²SCAN": {"on_each_member's_sign": {"agree": 3, "disagree": 0}, "on_each_pair's_order": {"agree": 0, "disagree": 0, "too_close_to_tell": 3}, "mean_difference": 1.64, "mean_absolute_difference_as_percent_of_the_mean_size": 416.1, "mean_absolute_difference_in_changes_between_members_as_percent_of_their_mean_size": 103.1}, "HISS against r²SCAN": {"on_each_member's_sign": {"agree": 3, "disagree": 0}, "on_each_pair's_order": {"agree": 2, "disagree": 0, "too_close_to_tell": 1}, "mean_difference": 1.5, "mean_absolute_difference_as_percent_of_the_mean_size": 381.4, "mean_absolute_difference_in_changes_between_members_as_percent_of_their_mean_size": 15.6}, "HSE06, relaxed against r²SCAN": {"on_each_member's_sign": {"agree": 3, "disagree": 0}, "on_each_pair's_order": {"agree": 2, "disagree": 0, "too_close_to_tell": 1}, "mean_difference": 1.15, "mean_absolute_difference_as_percent_of_the_mean_size": 291.5, "mean_absolute_difference_in_changes_between_members_as_percent_of_their_mean_size": 9.4}}}, {"quantity": "the mean over sites of the level (0/−1) over the valence edge, in eV", "methods_and_checks": ["Plane-wave PAW DFT in our DFT code, in periodic amorphous cells of about 72 metal atoms that a learned potential quenched and r²SCAN relaxed. r²SCAN found the structures, and the hybrids are single points there. DD-PBE0 has 1/ε∞ of exact exchange, and HISS is a double range-separated hybrid. Each site is an O that was chosen at random, apart from its cell's others. \"HSE06, relaxed\" is no single point, but has each structure converged again in HSE06. At each charge DFT relaxed starting structures about the site. Where a first round of those gave a form of the wanted sort, with an even number of electrons, a learned potential proposed more. The lowest form of that sort was taken, which needn't be the lowest in the cell. Where hops were searched, it then settled, step by step, into any lower minimum that it reaches with its charge kept, either over less than 0.2 eV or, if that minimum is no hop away, by a way no higher than its lowest hop. The film wasn't annealed about it. At −1 it's the ion N³⁻ at the chosen O's site, or within 2.5 Å of it. At 0 that N has one hole, and at +1 it's bonded to a neighbouring O, wherever the two then lie. A lone N with two holes, or one that is bonded to several O, wasn't searched. A single hole counts as trapped if two atoms have at least 0.45 of its spin in r²SCAN, by Hirshfeld's moments. r²SCAN tends to spread a hole, and to distort the film too little about it. It may find none where a hybrid would, and the hybrids' single points may bind one too weakly. That, or a missed form, would make the correlation energy U too low. A formation energy has the Fermi level at the same method's conduction edge, counts N from ½N₂ and O from ½O₂ at rest, and has Kumagai and Oba's correction for a charge's images. A level (q/q′) is the Fermi level at which those charges' lowest forms tie. Unless they say otherwise, levels are counted from the same method's conduction edge in the perfect cell, with its atoms at rest, so a positive one is in the band. The valence edge is that cell's highest filled level, and a level under it means that the holes would rather be in the band. Two charges' forms may lie at different places, and what is calculated from both then includes the energy of that move. A site that has no such form, as one that traps nothing, has no value. Two sites that lead to one form count once. The methods share their sites, so they can agree on a difference that is only the sites' scatter. At 30 sites of ten such defects in three compositions, r²SCAN's search was repeated with up to twice the starts and other random shakes. Of their 55 forms, 51 kept their energy within 0.05 eV. The other four differed by 0.3 to 0.5 eV (20 to 35% of r²SCAN's mean gap), two each way, so a search can miss a lower form. In cells four times as large, relaxed again in r²SCAN at the lower cutoff and with no new search, 55 formation energies moved by 0.13 eV, and 39 levels by 0.12 (root mean squares; both about 9% of that gap). Those of charged added O, of two holes and of two trapped electrons moved by up to 0.5. At the same structures, 16 r²SCAN levels differed in VASP by 0.04 eV, and 47 formation energies by 0.08 (root mean squares; 3 and 6% of that gap). From each method's conduction edge, 27 two-electron levels of added O, and of N, F or Cl in an O's place, lay on average 0.60 eV higher in r²SCAN than in the RPA with G₀W₀'s edge, and 0.42 higher in HSE06 (20 and 14% of G₀W₀'s gap). DD-PBE0's and HISS's differed from the RPA's by 2 and 4% of it (root mean squares). No energy or level of this defect in an amorphous film was compared with a measurement, so those and their trends with composition are unchecked. In crystals, the enthalpies of making Zn₃N₂, GaN and InN from their metals' oxides and N₂, with O₂ given off, were compared with measured ones, at 298 K and with r²SCAN's harmonic modes. HSE06's were 8% too low (0.39 eV for each N; a root mean square), which misses our bar of 0.2 eV, DD-PBE0's 8%, r²SCAN's 6% and HISS's 3%. HSE06's changes between metals were off by 22% of the measured changes, within our bar of 50%. In crystalline ZnO, the (0/−1) level's depth under the conduction edge was compared with a measured optical threshold. HSE06's was 45% too shallow (0.95 eV), which misses our bar of 0.3 eV, r²SCAN's 72%, DD-PBE0's 30% and HISS's 27%, though a threshold can overstate a level's depth. There HSE06 puts most of the neutral form's hole on N, as is observed. The level's change between oxides is unchecked. HSE06's gap of amorphous InGaZnO₄ is 21% under measured ones, and DD-PBE0's and HISS's are 8 to 9% over."], "members": [{"member": "In:Ga:Zn = 1:0:2, cooled at 10 K/ps", "note": "Over 14 of 14 sites, with a standard error of about 0.09.", "r²SCAN": 0.71, "HSE06": 1.47, "DD-PBE0": 1.85, "HISS": 2.07, "HSE06, relaxed": 1.51}, {"member": "In:Ga:Zn = 1:1:4, cooled at 10 K/ps", "note": "Over 12 of 12 sites, with a standard error of about 0.10.", "r²SCAN": 0.85, "HSE06": 1.67, "DD-PBE0": 2.21, "HISS": 2.33, "HSE06, relaxed": 1.69}, {"member": "In:Ga:Zn = 0:1:2, cooled at 30 K/ps", "note": "Over 14 of 14 sites, with a standard error of about 0.10.", "r²SCAN": 0.83, "HSE06": 1.63, "DD-PBE0": 2.37, "HISS": 2.26, "HSE06, relaxed": 1.65}], "agreement": {"margin": 0.14, "all methods": {"on_each_member's_sign": {"agree": 3, "disagree": 0}, "on_each_pair's_order": {"agree": 0, "disagree": 0, "too_close_to_tell": 3}}, "HSE06 against r²SCAN": {"on_each_member's_sign": {"agree": 3, "disagree": 0}, "on_each_pair's_order": {"agree": 0, "disagree": 0, "too_close_to_tell": 3}, "mean_difference": 0.793, "mean_absolute_difference_as_percent_of_the_mean_size": 99.6, "mean_absolute_difference_in_changes_between_members_as_percent_of_their_mean_size": null}, "DD-PBE0 against r²SCAN": {"on_each_member's_sign": {"agree": 3, "disagree": 0}, "on_each_pair's_order": {"agree": 0, "disagree": 0, "too_close_to_tell": 3}, "mean_difference": 1.35, "mean_absolute_difference_as_percent_of_the_mean_size": 169.0, "mean_absolute_difference_in_changes_between_members_as_percent_of_their_mean_size": null}, "HISS against r²SCAN": {"on_each_member's_sign": {"agree": 3, "disagree": 0}, "on_each_pair's_order": {"agree": 0, "disagree": 0, "too_close_to_tell": 3}, "mean_difference": 1.42, "mean_absolute_difference_as_percent_of_the_mean_size": 178.7, "mean_absolute_difference_in_changes_between_members_as_percent_of_their_mean_size": null}, "HSE06, relaxed against r²SCAN": {"on_each_member's_sign": {"agree": 3, "disagree": 0}, "on_each_pair's_order": {"agree": 0, "disagree": 0, "too_close_to_tell": 3}, "mean_difference": 0.82, "mean_absolute_difference_as_percent_of_the_mean_size": 102.9, "mean_absolute_difference_in_changes_between_members_as_percent_of_their_mean_size": null}}}, {"quantity": "the mean over sites of the correlation energy U, which is the second electron's level less the first's, in eV", "methods_and_checks": ["Plane-wave PAW DFT in our DFT code, in periodic amorphous cells of about 72 metal atoms that a learned potential quenched and r²SCAN relaxed. r²SCAN found the structures, and the hybrids are single points there. DD-PBE0 has 1/ε∞ of exact exchange, and HISS is a double range-separated hybrid. Each site is an O that was chosen at random, apart from its cell's others. \"HSE06, relaxed\" is no single point, but has each structure converged again in HSE06. At each charge DFT relaxed starting structures about the site. Where a first round of those gave a form of the wanted sort, with an even number of electrons, a learned potential proposed more. The lowest form of that sort was taken, which needn't be the lowest in the cell. Where hops were searched, it then settled, step by step, into any lower minimum that it reaches with its charge kept, either over less than 0.2 eV or, if that minimum is no hop away, by a way no higher than its lowest hop. The film wasn't annealed about it. At −1 it's the ion N³⁻ at the chosen O's site, or within 2.5 Å of it. At 0 that N has one hole, and at +1 it's bonded to a neighbouring O, wherever the two then lie. A lone N with two holes, or one that is bonded to several O, wasn't searched. A single hole counts as trapped if two atoms have at least 0.45 of its spin in r²SCAN, by Hirshfeld's moments. r²SCAN tends to spread a hole, and to distort the film too little about it. It may find none where a hybrid would, and the hybrids' single points may bind one too weakly. That, or a missed form, would make the correlation energy U too low. A formation energy has the Fermi level at the same method's conduction edge, counts N from ½N₂ and O from ½O₂ at rest, and has Kumagai and Oba's correction for a charge's images. A level (q/q′) is the Fermi level at which those charges' lowest forms tie. Unless they say otherwise, levels are counted from the same method's conduction edge in the perfect cell, with its atoms at rest, so a positive one is in the band. The valence edge is that cell's highest filled level, and a level under it means that the holes would rather be in the band. Two charges' forms may lie at different places, and what is calculated from both then includes the energy of that move. A site that has no such form, as one that traps nothing, has no value. Two sites that lead to one form count once. The methods share their sites, so they can agree on a difference that is only the sites' scatter. At 30 sites of ten such defects in three compositions, r²SCAN's search was repeated with up to twice the starts and other random shakes. Of their 55 forms, 51 kept their energy within 0.05 eV. The other four differed by 0.3 to 0.5 eV (20 to 35% of r²SCAN's mean gap), two each way, so a search can miss a lower form. In cells four times as large, relaxed again in r²SCAN at the lower cutoff and with no new search, 55 formation energies moved by 0.13 eV, and 39 levels by 0.12 (root mean squares; both about 9% of that gap). Those of charged added O, of two holes and of two trapped electrons moved by up to 0.5. At the same structures, 16 r²SCAN levels differed in VASP by 0.04 eV, and 47 formation energies by 0.08 (root mean squares; 3 and 6% of that gap). From each method's conduction edge, 27 two-electron levels of added O, and of N, F or Cl in an O's place, lay on average 0.60 eV higher in r²SCAN than in the RPA with G₀W₀'s edge, and 0.42 higher in HSE06 (20 and 14% of G₀W₀'s gap). DD-PBE0's and HISS's differed from the RPA's by 2 and 4% of it (root mean squares). No energy or level of this defect in an amorphous film was compared with a measurement, so those and their trends with composition are unchecked. In crystals, the enthalpies of making Zn₃N₂, GaN and InN from their metals' oxides and N₂, with O₂ given off, were compared with measured ones, at 298 K and with r²SCAN's harmonic modes. HSE06's were 8% too low (0.39 eV for each N; a root mean square), which misses our bar of 0.2 eV, DD-PBE0's 8%, r²SCAN's 6% and HISS's 3%. HSE06's changes between metals were off by 22% of the measured changes, within our bar of 50%. In crystalline ZnO, the (0/−1) level's depth under the conduction edge was compared with a measured optical threshold. HSE06's was 45% too shallow (0.95 eV), which misses our bar of 0.3 eV, r²SCAN's 72%, DD-PBE0's 30% and HISS's 27%, though a threshold can overstate a level's depth. There HSE06 puts most of the neutral form's hole on N, as is observed. The level's change between oxides is unchecked. HSE06's gap of amorphous InGaZnO₄ is 21% under measured ones, and DD-PBE0's and HISS's are 8 to 9% over."], "members": [{"member": "In:Ga:Zn = 1:0:2, cooled at 10 K/ps", "note": "Over 13 of 14 sites, with a standard error of about 0.17.", "r²SCAN": 0.15, "HSE06": -0.19, "DD-PBE0": -0.18, "HISS": 0.03, "HSE06, relaxed": -0.18}, {"member": "In:Ga:Zn = 1:1:4, cooled at 10 K/ps", "note": "Over 12 of 12 sites, with a standard error of about 0.18.", "r²SCAN": 0.49, "HSE06": 0.19, "DD-PBE0": 0.23, "HISS": 0.48, "HSE06, relaxed": 0.18}, {"member": "In:Ga:Zn = 0:1:2, cooled at 30 K/ps", "note": "Over 14 of 14 sites, with a standard error of about 0.15.", "r²SCAN": 0.58, "HSE06": 0.25, "DD-PBE0": 0.31, "HISS": 0.48, "HSE06, relaxed": 0.26}], "agreement": {"margin": 0.26, "all methods": {"on_each_member's_sign": {"agree": 0, "disagree": 0, "too_close_to_tell": 3}, "on_each_pair's_order": {"agree": 2, "disagree": 0, "too_close_to_tell": 1}}, "HSE06 against r²SCAN": {"on_each_member's_sign": {"agree": 0, "disagree": 0, "too_close_to_tell": 3}, "on_each_pair's_order": {"agree": 2, "disagree": 0, "too_close_to_tell": 1}, "mean_difference": -0.323, "mean_absolute_difference_as_percent_of_the_mean_size": 79.5, "mean_absolute_difference_in_changes_between_members_as_percent_of_their_mean_size": 9.3}, "DD-PBE0 against r²SCAN": {"on_each_member's_sign": {"agree": 1, "disagree": 0, "too_close_to_tell": 2}, "on_each_pair's_order": {"agree": 2, "disagree": 0, "too_close_to_tell": 1}, "mean_difference": -0.287, "mean_absolute_difference_as_percent_of_the_mean_size": 70.5, "mean_absolute_difference_in_changes_between_members_as_percent_of_their_mean_size": 16.3}, "HISS against r²SCAN": {"on_each_member's_sign": {"agree": 2, "disagree": 0, "too_close_to_tell": 1}, "on_each_pair's_order": {"agree": 2, "disagree": 0, "too_close_to_tell": 1}, "mean_difference": -0.0767, "mean_absolute_difference_as_percent_of_the_mean_size": 18.9, "mean_absolute_difference_in_changes_between_members_as_percent_of_their_mean_size": 25.6}, "HSE06, relaxed against r²SCAN": {"on_each_member's_sign": {"agree": 0, "disagree": 0, "too_close_to_tell": 3}, "on_each_pair's_order": {"agree": 2, "disagree": 0, "too_close_to_tell": 1}, "mean_difference": -0.32, "mean_absolute_difference_as_percent_of_the_mean_size": 78.7, "mean_absolute_difference_in_changes_between_members_as_percent_of_their_mean_size": 4.7}}}, {"quantity": "the mean over sites of the formation energy at charge +1, in eV", "methods_and_checks": ["Plane-wave PAW DFT in our DFT code, in periodic amorphous cells of about 72 metal atoms that a learned potential quenched and r²SCAN relaxed. r²SCAN found the structures, and the hybrids are single points there. DD-PBE0 has 1/ε∞ of exact exchange, and HISS is a double range-separated hybrid. Each site is an O that was chosen at random, apart from its cell's others. \"HSE06, relaxed\" is no single point, but has each structure converged again in HSE06. At each charge DFT relaxed starting structures about the site. Where a first round of those gave a form of the wanted sort, with an even number of electrons, a learned potential proposed more. The lowest form of that sort was taken, which needn't be the lowest in the cell. Where hops were searched, it then settled, step by step, into any lower minimum that it reaches with its charge kept, either over less than 0.2 eV or, if that minimum is no hop away, by a way no higher than its lowest hop. The film wasn't annealed about it. At −1 it's the ion N³⁻ at the chosen O's site, or within 2.5 Å of it. At 0 that N has one hole, and at +1 it's bonded to a neighbouring O, wherever the two then lie. A lone N with two holes, or one that is bonded to several O, wasn't searched. A single hole counts as trapped if two atoms have at least 0.45 of its spin in r²SCAN, by Hirshfeld's moments. r²SCAN tends to spread a hole, and to distort the film too little about it. It may find none where a hybrid would, and the hybrids' single points may bind one too weakly. That, or a missed form, would make the correlation energy U too low. A formation energy has the Fermi level at the same method's conduction edge, counts N from ½N₂ and O from ½O₂ at rest, and has Kumagai and Oba's correction for a charge's images. A level (q/q′) is the Fermi level at which those charges' lowest forms tie. Unless they say otherwise, levels are counted from the same method's conduction edge in the perfect cell, with its atoms at rest, so a positive one is in the band. The valence edge is that cell's highest filled level, and a level under it means that the holes would rather be in the band. Two charges' forms may lie at different places, and what is calculated from both then includes the energy of that move. A site that has no such form, as one that traps nothing, has no value. Two sites that lead to one form count once. The methods share their sites, so they can agree on a difference that is only the sites' scatter. At 30 sites of ten such defects in three compositions, r²SCAN's search was repeated with up to twice the starts and other random shakes. Of their 55 forms, 51 kept their energy within 0.05 eV. The other four differed by 0.3 to 0.5 eV (20 to 35% of r²SCAN's mean gap), two each way, so a search can miss a lower form. In cells four times as large, relaxed again in r²SCAN at the lower cutoff and with no new search, 55 formation energies moved by 0.13 eV, and 39 levels by 0.12 (root mean squares; both about 9% of that gap). Those of charged added O, of two holes and of two trapped electrons moved by up to 0.5. At the same structures, 16 r²SCAN levels differed in VASP by 0.04 eV, and 47 formation energies by 0.08 (root mean squares; 3 and 6% of that gap). From each method's conduction edge, 27 two-electron levels of added O, and of N, F or Cl in an O's place, lay on average 0.60 eV higher in r²SCAN than in the RPA with G₀W₀'s edge, and 0.42 higher in HSE06 (20 and 14% of G₀W₀'s gap). DD-PBE0's and HISS's differed from the RPA's by 2 and 4% of it (root mean squares). No energy or level of this defect in an amorphous film was compared with a measurement, so those and their trends with composition are unchecked. In crystals, the enthalpies of making Zn₃N₂, GaN and InN from their metals' oxides and N₂, with O₂ given off, were compared with measured ones, at 298 K and with r²SCAN's harmonic modes. HSE06's were 8% too low (0.39 eV for each N; a root mean square), which misses our bar of 0.2 eV, DD-PBE0's 8%, r²SCAN's 6% and HISS's 3%. HSE06's changes between metals were off by 22% of the measured changes, within our bar of 50%. In crystalline ZnO, the (0/−1) level's depth under the conduction edge was compared with a measured optical threshold. HSE06's was 45% too shallow (0.95 eV), which misses our bar of 0.3 eV, r²SCAN's 72%, DD-PBE0's 30% and HISS's 27%, though a threshold can overstate a level's depth. There HSE06 puts most of the neutral form's hole on N, as is observed. The level's change between oxides is unchecked. HSE06's gap of amorphous InGaZnO₄ is 21% under measured ones, and DD-PBE0's and HISS's are 8 to 9% over."], "members": [{"member": "In:Ga:Zn = 1:0:2, cooled at 10 K/ps", "note": "Over 13 of 14 sites, with a standard error of about 0.12.", "r²SCAN": 4.95, "HSE06": 5.07, "DD-PBE0": 5.39, "HISS": 5.71, "HSE06, relaxed": 5.09}, {"member": "In:Ga:Zn = 1:1:4, cooled at 10 K/ps", "note": "Over 12 of 12 sites, with a standard error of about 0.11.", "r²SCAN": 5.34, "HSE06": 5.52, "DD-PBE0": 5.95, "HISS": 6.14, "HSE06, relaxed": 5.53}, {"member": "In:Ga:Zn = 0:1:2, cooled at 30 K/ps", "note": "Over 14 of 14 sites, with a standard error of about 0.13.", "r²SCAN": 5.73, "HSE06": 5.98, "DD-PBE0": 6.55, "HISS": 6.6, "HSE06, relaxed": 5.98}], "agreement": {"margin": 0.18, "all methods": {"on_each_member's_sign": {"agree": 3, "disagree": 0}, "on_each_pair's_order": {"agree": 3, "disagree": 0}}, "HSE06 against r²SCAN": {"on_each_member's_sign": {"agree": 3, "disagree": 0}, "on_each_pair's_order": {"agree": 3, "disagree": 0}, "mean_difference": 0.183, "mean_absolute_difference_as_percent_of_the_mean_size": 3.4, "mean_absolute_difference_in_changes_between_members_as_percent_of_their_mean_size": 16.7}, "DD-PBE0 against r²SCAN": {"on_each_member's_sign": {"agree": 3, "disagree": 0}, "on_each_pair's_order": {"agree": 3, "disagree": 0}, "mean_difference": 0.623, "mean_absolute_difference_as_percent_of_the_mean_size": 11.7, "mean_absolute_difference_in_changes_between_members_as_percent_of_their_mean_size": 48.7}, "HISS against r²SCAN": {"on_each_member's_sign": {"agree": 3, "disagree": 0}, "on_each_pair's_order": {"agree": 3, "disagree": 0}, "mean_difference": 0.81, "mean_absolute_difference_as_percent_of_the_mean_size": 15.2, "mean_absolute_difference_in_changes_between_members_as_percent_of_their_mean_size": 14.1}, "HSE06, relaxed against r²SCAN": {"on_each_member's_sign": {"agree": 3, "disagree": 0}, "on_each_pair's_order": {"agree": 3, "disagree": 0}, "mean_difference": 0.193, "mean_absolute_difference_as_percent_of_the_mean_size": 3.6, "mean_absolute_difference_in_changes_between_members_as_percent_of_their_mean_size": 14.1}}}, {"quantity": "the mean over sites of the formation energy at charge 0, in eV", "methods_and_checks": ["Plane-wave PAW DFT in our DFT code, in periodic amorphous cells of about 72 metal atoms that a learned potential quenched and r²SCAN relaxed. r²SCAN found the structures, and the hybrids are single points there. DD-PBE0 has 1/ε∞ of exact exchange, and HISS is a double range-separated hybrid. Each site is an O that was chosen at random, apart from its cell's others. \"HSE06, relaxed\" is no single point, but has each structure converged again in HSE06. At each charge DFT relaxed starting structures about the site. Where a first round of those gave a form of the wanted sort, with an even number of electrons, a learned potential proposed more. The lowest form of that sort was taken, which needn't be the lowest in the cell. Where hops were searched, it then settled, step by step, into any lower minimum that it reaches with its charge kept, either over less than 0.2 eV or, if that minimum is no hop away, by a way no higher than its lowest hop. The film wasn't annealed about it. At −1 it's the ion N³⁻ at the chosen O's site, or within 2.5 Å of it. At 0 that N has one hole, and at +1 it's bonded to a neighbouring O, wherever the two then lie. A lone N with two holes, or one that is bonded to several O, wasn't searched. A single hole counts as trapped if two atoms have at least 0.45 of its spin in r²SCAN, by Hirshfeld's moments. r²SCAN tends to spread a hole, and to distort the film too little about it. It may find none where a hybrid would, and the hybrids' single points may bind one too weakly. That, or a missed form, would make the correlation energy U too low. A formation energy has the Fermi level at the same method's conduction edge, counts N from ½N₂ and O from ½O₂ at rest, and has Kumagai and Oba's correction for a charge's images. A level (q/q′) is the Fermi level at which those charges' lowest forms tie. Unless they say otherwise, levels are counted from the same method's conduction edge in the perfect cell, with its atoms at rest, so a positive one is in the band. The valence edge is that cell's highest filled level, and a level under it means that the holes would rather be in the band. Two charges' forms may lie at different places, and what is calculated from both then includes the energy of that move. A site that has no such form, as one that traps nothing, has no value. Two sites that lead to one form count once. The methods share their sites, so they can agree on a difference that is only the sites' scatter. At 30 sites of ten such defects in three compositions, r²SCAN's search was repeated with up to twice the starts and other random shakes. Of their 55 forms, 51 kept their energy within 0.05 eV. The other four differed by 0.3 to 0.5 eV (20 to 35% of r²SCAN's mean gap), two each way, so a search can miss a lower form. In cells four times as large, relaxed again in r²SCAN at the lower cutoff and with no new search, 55 formation energies moved by 0.13 eV, and 39 levels by 0.12 (root mean squares; both about 9% of that gap). Those of charged added O, of two holes and of two trapped electrons moved by up to 0.5. At the same structures, 16 r²SCAN levels differed in VASP by 0.04 eV, and 47 formation energies by 0.08 (root mean squares; 3 and 6% of that gap). From each method's conduction edge, 27 two-electron levels of added O, and of N, F or Cl in an O's place, lay on average 0.60 eV higher in r²SCAN than in the RPA with G₀W₀'s edge, and 0.42 higher in HSE06 (20 and 14% of G₀W₀'s gap). DD-PBE0's and HISS's differed from the RPA's by 2 and 4% of it (root mean squares). No energy or level of this defect in an amorphous film was compared with a measurement, so those and their trends with composition are unchecked. In crystals, the enthalpies of making Zn₃N₂, GaN and InN from their metals' oxides and N₂, with O₂ given off, were compared with measured ones, at 298 K and with r²SCAN's harmonic modes. HSE06's were 8% too low (0.39 eV for each N; a root mean square), which misses our bar of 0.2 eV, DD-PBE0's 8%, r²SCAN's 6% and HISS's 3%. HSE06's changes between metals were off by 22% of the measured changes, within our bar of 50%. In crystalline ZnO, the (0/−1) level's depth under the conduction edge was compared with a measured optical threshold. HSE06's was 45% too shallow (0.95 eV), which misses our bar of 0.3 eV, r²SCAN's 72%, DD-PBE0's 30% and HISS's 27%, though a threshold can overstate a level's depth. There HSE06 puts most of the neutral form's hole on N, as is observed. The level's change between oxides is unchecked. HSE06's gap of amorphous InGaZnO₄ is 21% under measured ones, and DD-PBE0's and HISS's are 8 to 9% over."], "members": [{"member": "In:Ga:Zn = 1:0:2, cooled at 10 K/ps", "note": "Over 14 of 14 sites, with a standard error of about 0.05.", "r²SCAN": 4.54, "HSE06": 4.67, "DD-PBE0": 4.68, "HISS": 4.79, "HSE06, relaxed": 4.66}, {"member": "In:Ga:Zn = 1:1:4, cooled at 10 K/ps", "note": "Over 12 of 12 sites, with a standard error of about 0.05.", "r²SCAN": 4.5, "HSE06": 4.65, "DD-PBE0": 4.66, "HISS": 4.73, "HSE06, relaxed": 4.64}, {"member": "In:Ga:Zn = 0:1:2, cooled at 30 K/ps", "note": "Over 14 of 14 sites, with a standard error of about 0.05.", "r²SCAN": 4.43, "HSE06": 4.59, "DD-PBE0": 4.63, "HISS": 4.71, "HSE06, relaxed": 4.58}], "agreement": {"margin": 0.08, "all methods": {"on_each_member's_sign": {"agree": 3, "disagree": 0}, "on_each_pair's_order": {"agree": 0, "disagree": 0, "too_close_to_tell": 3}}, "HSE06 against r²SCAN": {"on_each_member's_sign": {"agree": 3, "disagree": 0}, "on_each_pair's_order": {"agree": 0, "disagree": 0, "too_close_to_tell": 3}, "mean_difference": 0.147, "mean_absolute_difference_as_percent_of_the_mean_size": 3.3, "mean_absolute_difference_in_changes_between_members_as_percent_of_their_mean_size": null}, "DD-PBE0 against r²SCAN": {"on_each_member's_sign": {"agree": 3, "disagree": 0}, "on_each_pair's_order": {"agree": 0, "disagree": 0, "too_close_to_tell": 3}, "mean_difference": 0.167, "mean_absolute_difference_as_percent_of_the_mean_size": 3.7, "mean_absolute_difference_in_changes_between_members_as_percent_of_their_mean_size": null}, "HISS against r²SCAN": {"on_each_member's_sign": {"agree": 3, "disagree": 0}, "on_each_pair's_order": {"agree": 0, "disagree": 0, "too_close_to_tell": 3}, "mean_difference": 0.253, "mean_absolute_difference_as_percent_of_the_mean_size": 5.6, "mean_absolute_difference_in_changes_between_members_as_percent_of_their_mean_size": null}, "HSE06, relaxed against r²SCAN": {"on_each_member's_sign": {"agree": 3, "disagree": 0}, "on_each_pair's_order": {"agree": 0, "disagree": 0, "too_close_to_tell": 3}, "mean_difference": 0.137, "mean_absolute_difference_as_percent_of_the_mean_size": 3.0, "mean_absolute_difference_in_changes_between_members_as_percent_of_their_mean_size": null}}}, {"quantity": "the mean over sites of the formation energy at charge −1, in eV", "methods_and_checks": ["Plane-wave PAW DFT in our DFT code, in periodic amorphous cells of about 72 metal atoms that a learned potential quenched and r²SCAN relaxed. r²SCAN found the structures, and the hybrids are single points there. DD-PBE0 has 1/ε∞ of exact exchange, and HISS is a double range-separated hybrid. Each site is an O that was chosen at random, apart from its cell's others. \"HSE06, relaxed\" is no single point, but has each structure converged again in HSE06. At each charge DFT relaxed starting structures about the site. Where a first round of those gave a form of the wanted sort, with an even number of electrons, a learned potential proposed more. The lowest form of that sort was taken, which needn't be the lowest in the cell. Where hops were searched, it then settled, step by step, into any lower minimum that it reaches with its charge kept, either over less than 0.2 eV or, if that minimum is no hop away, by a way no higher than its lowest hop. The film wasn't annealed about it. At −1 it's the ion N³⁻ at the chosen O's site, or within 2.5 Å of it. At 0 that N has one hole, and at +1 it's bonded to a neighbouring O, wherever the two then lie. A lone N with two holes, or one that is bonded to several O, wasn't searched. A single hole counts as trapped if two atoms have at least 0.45 of its spin in r²SCAN, by Hirshfeld's moments. r²SCAN tends to spread a hole, and to distort the film too little about it. It may find none where a hybrid would, and the hybrids' single points may bind one too weakly. That, or a missed form, would make the correlation energy U too low. A formation energy has the Fermi level at the same method's conduction edge, counts N from ½N₂ and O from ½O₂ at rest, and has Kumagai and Oba's correction for a charge's images. A level (q/q′) is the Fermi level at which those charges' lowest forms tie. Unless they say otherwise, levels are counted from the same method's conduction edge in the perfect cell, with its atoms at rest, so a positive one is in the band. The valence edge is that cell's highest filled level, and a level under it means that the holes would rather be in the band. Two charges' forms may lie at different places, and what is calculated from both then includes the energy of that move. A site that has no such form, as one that traps nothing, has no value. Two sites that lead to one form count once. The methods share their sites, so they can agree on a difference that is only the sites' scatter. At 30 sites of ten such defects in three compositions, r²SCAN's search was repeated with up to twice the starts and other random shakes. Of their 55 forms, 51 kept their energy within 0.05 eV. The other four differed by 0.3 to 0.5 eV (20 to 35% of r²SCAN's mean gap), two each way, so a search can miss a lower form. In cells four times as large, relaxed again in r²SCAN at the lower cutoff and with no new search, 55 formation energies moved by 0.13 eV, and 39 levels by 0.12 (root mean squares; both about 9% of that gap). Those of charged added O, of two holes and of two trapped electrons moved by up to 0.5. At the same structures, 16 r²SCAN levels differed in VASP by 0.04 eV, and 47 formation energies by 0.08 (root mean squares; 3 and 6% of that gap). From each method's conduction edge, 27 two-electron levels of added O, and of N, F or Cl in an O's place, lay on average 0.60 eV higher in r²SCAN than in the RPA with G₀W₀'s edge, and 0.42 higher in HSE06 (20 and 14% of G₀W₀'s gap). DD-PBE0's and HISS's differed from the RPA's by 2 and 4% of it (root mean squares). No energy or level of this defect in an amorphous film was compared with a measurement, so those and their trends with composition are unchecked. In crystals, the enthalpies of making Zn₃N₂, GaN and InN from their metals' oxides and N₂, with O₂ given off, were compared with measured ones, at 298 K and with r²SCAN's harmonic modes. HSE06's were 8% too low (0.39 eV for each N; a root mean square), which misses our bar of 0.2 eV, DD-PBE0's 8%, r²SCAN's 6% and HISS's 3%. HSE06's changes between metals were off by 22% of the measured changes, within our bar of 50%. In crystalline ZnO, the (0/−1) level's depth under the conduction edge was compared with a measured optical threshold. HSE06's was 45% too shallow (0.95 eV), which misses our bar of 0.3 eV, r²SCAN's 72%, DD-PBE0's 30% and HISS's 27%, though a threshold can overstate a level's depth. There HSE06 puts most of the neutral form's hole on N, as is observed. The level's change between oxides is unchecked. HSE06's gap of amorphous InGaZnO₄ is 21% under measured ones, and DD-PBE0's and HISS's are 8 to 9% over."], "members": [{"member": "In:Ga:Zn = 1:0:2, cooled at 10 K/ps", "note": "Over 14 of 14 sites, with a standard error of about 0.07.", "r²SCAN": 4.28, "HSE06": 4.08, "DD-PBE0": 3.79, "HISS": 3.91, "HSE06, relaxed": 4.05}, {"member": "In:Ga:Zn = 1:1:4, cooled at 10 K/ps", "note": "Over 12 of 12 sites, with a standard error of about 0.10.", "r²SCAN": 4.16, "HSE06": 3.95, "DD-PBE0": 3.6, "HISS": 3.8, "HSE06, relaxed": 3.92}, {"member": "In:Ga:Zn = 0:1:2, cooled at 30 K/ps", "note": "Over 14 of 14 sites, with a standard error of about 0.09.", "r²SCAN": 3.71, "HSE06": 3.46, "DD-PBE0": 3.01, "HISS": 3.3, "HSE06, relaxed": 3.44}], "agreement": {"margin": 0.14, "all methods": {"on_each_member's_sign": {"agree": 3, "disagree": 0}, "on_each_pair's_order": {"agree": 2, "disagree": 0, "too_close_to_tell": 1}}, "HSE06 against r²SCAN": {"on_each_member's_sign": {"agree": 3, "disagree": 0}, "on_each_pair's_order": {"agree": 2, "disagree": 0, "too_close_to_tell": 1}, "mean_difference": -0.22, "mean_absolute_difference_as_percent_of_the_mean_size": 5.4, "mean_absolute_difference_in_changes_between_members_as_percent_of_their_mean_size": 8.8}, "DD-PBE0 against r²SCAN": {"on_each_member's_sign": {"agree": 3, "disagree": 0}, "on_each_pair's_order": {"agree": 2, "disagree": 0, "too_close_to_tell": 1}, "mean_difference": -0.583, "mean_absolute_difference_as_percent_of_the_mean_size": 14.4, "mean_absolute_difference_in_changes_between_members_as_percent_of_their_mean_size": 36.8}, "HISS against r²SCAN": {"on_each_member's_sign": {"agree": 3, "disagree": 0}, "on_each_pair's_order": {"agree": 2, "disagree": 0, "too_close_to_tell": 1}, "mean_difference": -0.38, "mean_absolute_difference_as_percent_of_the_mean_size": 9.4, "mean_absolute_difference_in_changes_between_members_as_percent_of_their_mean_size": 8.8}, "HSE06, relaxed against r²SCAN": {"on_each_member's_sign": {"agree": 3, "disagree": 0}, "on_each_pair's_order": {"agree": 2, "disagree": 0, "too_close_to_tell": 1}, "mean_difference": -0.247, "mean_absolute_difference_as_percent_of_the_mean_size": 6.1, "mean_absolute_difference_in_changes_between_members_as_percent_of_their_mean_size": 7.0}}}, {"quantity": "the mean over sites of the energy of filling the same site's vacancy from ½N₂, from charge 0 to −1, with electrons at the conduction edge, in eV", "methods_and_checks": ["Plane-wave PAW DFT in our DFT code, in periodic amorphous cells of about 72 metal atoms that a learned potential quenched and r²SCAN relaxed. r²SCAN found the structures, and the hybrids are single points there. DD-PBE0 has 1/ε∞ of exact exchange, and HISS is a double range-separated hybrid. Each site is an O that was chosen at random, apart from its cell's others. \"HSE06, relaxed\" is no single point, but has each structure converged again in HSE06. At each charge DFT relaxed starting structures about the site. Where a first round of those gave a form of the wanted sort, with an even number of electrons, a learned potential proposed more. The lowest form of that sort was taken, which needn't be the lowest in the cell. Where hops were searched, it then settled, step by step, into any lower minimum that it reaches with its charge kept, either over less than 0.2 eV or, if that minimum is no hop away, by a way no higher than its lowest hop. The film wasn't annealed about it. At −1 it's the ion N³⁻ at the chosen O's site, or within 2.5 Å of it. At 0 that N has one hole, and at +1 it's bonded to a neighbouring O, wherever the two then lie. A lone N with two holes, or one that is bonded to several O, wasn't searched. A single hole counts as trapped if two atoms have at least 0.45 of its spin in r²SCAN, by Hirshfeld's moments. r²SCAN tends to spread a hole, and to distort the film too little about it. It may find none where a hybrid would, and the hybrids' single points may bind one too weakly. That, or a missed form, would make the correlation energy U too low. A formation energy has the Fermi level at the same method's conduction edge, counts N from ½N₂ and O from ½O₂ at rest, and has Kumagai and Oba's correction for a charge's images. A level (q/q′) is the Fermi level at which those charges' lowest forms tie. Unless they say otherwise, levels are counted from the same method's conduction edge in the perfect cell, with its atoms at rest, so a positive one is in the band. The valence edge is that cell's highest filled level, and a level under it means that the holes would rather be in the band. Two charges' forms may lie at different places, and what is calculated from both then includes the energy of that move. A site that has no such form, as one that traps nothing, has no value. Two sites that lead to one form count once. The methods share their sites, so they can agree on a difference that is only the sites' scatter. At 30 sites of ten such defects in three compositions, r²SCAN's search was repeated with up to twice the starts and other random shakes. Of their 55 forms, 51 kept their energy within 0.05 eV. The other four differed by 0.3 to 0.5 eV (20 to 35% of r²SCAN's mean gap), two each way, so a search can miss a lower form. In cells four times as large, relaxed again in r²SCAN at the lower cutoff and with no new search, 55 formation energies moved by 0.13 eV, and 39 levels by 0.12 (root mean squares; both about 9% of that gap). Those of charged added O, of two holes and of two trapped electrons moved by up to 0.5. At the same structures, 16 r²SCAN levels differed in VASP by 0.04 eV, and 47 formation energies by 0.08 (root mean squares; 3 and 6% of that gap). From each method's conduction edge, 27 two-electron levels of added O, and of N, F or Cl in an O's place, lay on average 0.60 eV higher in r²SCAN than in the RPA with G₀W₀'s edge, and 0.42 higher in HSE06 (20 and 14% of G₀W₀'s gap). DD-PBE0's and HISS's differed from the RPA's by 2 and 4% of it (root mean squares). No energy or level of this defect in an amorphous film was compared with a measurement, so those and their trends with composition are unchecked. In crystals, the enthalpies of making Zn₃N₂, GaN and InN from their metals' oxides and N₂, with O₂ given off, were compared with measured ones, at 298 K and with r²SCAN's harmonic modes. HSE06's were 8% too low (0.39 eV for each N; a root mean square), which misses our bar of 0.2 eV, DD-PBE0's 8%, r²SCAN's 6% and HISS's 3%. HSE06's changes between metals were off by 22% of the measured changes, within our bar of 50%. In crystalline ZnO, the (0/−1) level's depth under the conduction edge was compared with a measured optical threshold. HSE06's was 45% too shallow (0.95 eV), which misses our bar of 0.3 eV, r²SCAN's 72%, DD-PBE0's 30% and HISS's 27%, though a threshold can overstate a level's depth. There HSE06 puts most of the neutral form's hole on N, as is observed. The level's change between oxides is unchecked. HSE06's gap of amorphous InGaZnO₄ is 21% under measured ones, and DD-PBE0's and HISS's are 8 to 9% over."], "members": [{"member": "In:Ga:Zn = 1:0:2, cooled at 10 K/ps", "note": "Over 11 of 14 sites, with a standard error of about 0.11. Those that have it needn't be typical.", "r²SCAN": 1.09, "HSE06": 1.1, "DD-PBE0": 0.8, "HISS": 0.5, "HSE06, relaxed": 1.07}, {"member": "In:Ga:Zn = 1:1:4, cooled at 10 K/ps", "note": "Over 9 of 12 sites, with a standard error of about 0.20. Those that have it needn't be typical.", "r²SCAN": 0.44, "HSE06": 0.39, "DD-PBE0": -0.04, "HISS": -0.26, "HSE06, relaxed": 0.36}, {"member": "In:Ga:Zn = 0:1:2, cooled at 30 K/ps", "note": "Over 12 of 14 sites, with a standard error of about 0.13.", "r²SCAN": 0.03, "HSE06": -0.06, "DD-PBE0": -0.61, "HISS": -0.6, "HSE06, relaxed": -0.07}], "agreement": {"margin": 0.28, "all methods": {"on_each_member's_sign": {"agree": 1, "disagree": 0, "too_close_to_tell": 2}, "on_each_pair's_order": {"agree": 3, "disagree": 0}}, "HSE06 against r²SCAN": {"on_each_member's_sign": {"agree": 2, "disagree": 0, "too_close_to_tell": 1}, "on_each_pair's_order": {"agree": 3, "disagree": 0}, "mean_difference": -0.0433, "mean_absolute_difference_as_percent_of_the_mean_size": 9.6, "mean_absolute_difference_in_changes_between_members_as_percent_of_their_mean_size": 9.4}, "DD-PBE0 against r²SCAN": {"on_each_member's_sign": {"agree": 1, "disagree": 0, "too_close_to_tell": 2}, "on_each_pair's_order": {"agree": 3, "disagree": 0}, "mean_difference": -0.47, "mean_absolute_difference_as_percent_of_the_mean_size": 90.4, "mean_absolute_difference_in_changes_between_members_as_percent_of_their_mean_size": 33.0}, "HISS against r²SCAN": {"on_each_member's_sign": {"agree": 1, "disagree": 0, "too_close_to_tell": 2}, "on_each_pair's_order": {"agree": 3, "disagree": 0}, "mean_difference": -0.64, "mean_absolute_difference_as_percent_of_the_mean_size": 123.1, "mean_absolute_difference_in_changes_between_members_as_percent_of_their_mean_size": 10.4}, "HSE06, relaxed against r²SCAN": {"on_each_member's_sign": {"agree": 2, "disagree": 0, "too_close_to_tell": 1}, "on_each_pair's_order": {"agree": 3, "disagree": 0}, "mean_difference": -0.0667, "mean_absolute_difference_as_percent_of_the_mean_size": 12.8, "mean_absolute_difference_in_changes_between_members_as_percent_of_their_mean_size": 7.5}}}, {"quantity": "the mean over sites of the energy of filling the same site's vacancy from ½N₂, from charge +2 to −1, with electrons at the conduction edge, in eV", "methods_and_checks": ["Plane-wave PAW DFT in our DFT code, in periodic amorphous cells of about 72 metal atoms that a learned potential quenched and r²SCAN relaxed. r²SCAN found the structures, and the hybrids are single points there. DD-PBE0 has 1/ε∞ of exact exchange, and HISS is a double range-separated hybrid. Each site is an O that was chosen at random, apart from its cell's others. \"HSE06, relaxed\" is no single point, but has each structure converged again in HSE06. At each charge DFT relaxed starting structures about the site. Where a first round of those gave a form of the wanted sort, with an even number of electrons, a learned potential proposed more. The lowest form of that sort was taken, which needn't be the lowest in the cell. Where hops were searched, it then settled, step by step, into any lower minimum that it reaches with its charge kept, either over less than 0.2 eV or, if that minimum is no hop away, by a way no higher than its lowest hop. The film wasn't annealed about it. At −1 it's the ion N³⁻ at the chosen O's site, or within 2.5 Å of it. At 0 that N has one hole, and at +1 it's bonded to a neighbouring O, wherever the two then lie. A lone N with two holes, or one that is bonded to several O, wasn't searched. A single hole counts as trapped if two atoms have at least 0.45 of its spin in r²SCAN, by Hirshfeld's moments. r²SCAN tends to spread a hole, and to distort the film too little about it. It may find none where a hybrid would, and the hybrids' single points may bind one too weakly. That, or a missed form, would make the correlation energy U too low. A formation energy has the Fermi level at the same method's conduction edge, counts N from ½N₂ and O from ½O₂ at rest, and has Kumagai and Oba's correction for a charge's images. A level (q/q′) is the Fermi level at which those charges' lowest forms tie. Unless they say otherwise, levels are counted from the same method's conduction edge in the perfect cell, with its atoms at rest, so a positive one is in the band. The valence edge is that cell's highest filled level, and a level under it means that the holes would rather be in the band. Two charges' forms may lie at different places, and what is calculated from both then includes the energy of that move. A site that has no such form, as one that traps nothing, has no value. Two sites that lead to one form count once. The methods share their sites, so they can agree on a difference that is only the sites' scatter. At 30 sites of ten such defects in three compositions, r²SCAN's search was repeated with up to twice the starts and other random shakes. Of their 55 forms, 51 kept their energy within 0.05 eV. The other four differed by 0.3 to 0.5 eV (20 to 35% of r²SCAN's mean gap), two each way, so a search can miss a lower form. In cells four times as large, relaxed again in r²SCAN at the lower cutoff and with no new search, 55 formation energies moved by 0.13 eV, and 39 levels by 0.12 (root mean squares; both about 9% of that gap). Those of charged added O, of two holes and of two trapped electrons moved by up to 0.5. At the same structures, 16 r²SCAN levels differed in VASP by 0.04 eV, and 47 formation energies by 0.08 (root mean squares; 3 and 6% of that gap). From each method's conduction edge, 27 two-electron levels of added O, and of N, F or Cl in an O's place, lay on average 0.60 eV higher in r²SCAN than in the RPA with G₀W₀'s edge, and 0.42 higher in HSE06 (20 and 14% of G₀W₀'s gap). DD-PBE0's and HISS's differed from the RPA's by 2 and 4% of it (root mean squares). No energy or level of this defect in an amorphous film was compared with a measurement, so those and their trends with composition are unchecked. In crystals, the enthalpies of making Zn₃N₂, GaN and InN from their metals' oxides and N₂, with O₂ given off, were compared with measured ones, at 298 K and with r²SCAN's harmonic modes. HSE06's were 8% too low (0.39 eV for each N; a root mean square), which misses our bar of 0.2 eV, DD-PBE0's 8%, r²SCAN's 6% and HISS's 3%. HSE06's changes between metals were off by 22% of the measured changes, within our bar of 50%. In crystalline ZnO, the (0/−1) level's depth under the conduction edge was compared with a measured optical threshold. HSE06's was 45% too shallow (0.95 eV), which misses our bar of 0.3 eV, r²SCAN's 72%, DD-PBE0's 30% and HISS's 27%, though a threshold can overstate a level's depth. There HSE06 puts most of the neutral form's hole on N, as is observed. The level's change between oxides is unchecked. HSE06's gap of amorphous InGaZnO₄ is 21% under measured ones, and DD-PBE0's and HISS's are 8 to 9% over."], "members": [{"member": "In:Ga:Zn = 1:0:2, cooled at 10 K/ps", "note": "Over 11 of 14 sites, with a standard error of about 0.32. Those that have it needn't be typical.", "r²SCAN": 1.64, "HSE06": 1.29, "DD-PBE0": 0.39, "HISS": 0.09, "HSE06, relaxed": 1.21}, {"member": "In:Ga:Zn = 1:1:4, cooled at 10 K/ps", "note": "Over 9 of 12 sites, with a standard error of about 0.17. Those that have it needn't be typical.", "r²SCAN": 0.45, "HSE06": -0.07, "DD-PBE0": -1.25, "HISS": -1.31, "HSE06, relaxed": -0.15}, {"member": "In:Ga:Zn = 0:1:2, cooled at 30 K/ps", "note": "Over 12 of 14 sites, with a standard error of about 0.20.", "r²SCAN": -0.37, "HSE06": -1.01, "DD-PBE0": -2.55, "HISS": -2.21, "HSE06, relaxed": -1.05}], "agreement": {"margin": 0.45, "all methods": {"on_each_member's_sign": {"agree": 0, "disagree": 0, "too_close_to_tell": 3}, "on_each_pair's_order": {"agree": 3, "disagree": 0}}, "HSE06 against r²SCAN": {"on_each_member's_sign": {"agree": 1, "disagree": 0, "too_close_to_tell": 2}, "on_each_pair's_order": {"agree": 3, "disagree": 0}, "mean_difference": -0.503, "mean_absolute_difference_as_percent_of_the_mean_size": 61.4, "mean_absolute_difference_in_changes_between_members_as_percent_of_their_mean_size": 14.4}, "DD-PBE0 against r²SCAN": {"on_each_member's_sign": {"agree": 0, "disagree": 0, "too_close_to_tell": 3}, "on_each_pair's_order": {"agree": 3, "disagree": 0}, "mean_difference": -1.71, "mean_absolute_difference_as_percent_of_the_mean_size": 208.5, "mean_absolute_difference_in_changes_between_members_as_percent_of_their_mean_size": 46.3}, "HISS against r²SCAN": {"on_each_member's_sign": {"agree": 0, "disagree": 0, "too_close_to_tell": 3}, "on_each_pair's_order": {"agree": 3, "disagree": 0}, "mean_difference": -1.72, "mean_absolute_difference_as_percent_of_the_mean_size": 209.3, "mean_absolute_difference_in_changes_between_members_as_percent_of_their_mean_size": 14.4}, "HSE06, relaxed against r²SCAN": {"on_each_member's_sign": {"agree": 1, "disagree": 0, "too_close_to_tell": 2}, "on_each_pair's_order": {"agree": 3, "disagree": 0}, "mean_difference": -0.57, "mean_absolute_difference_as_percent_of_the_mean_size": 69.5, "mean_absolute_difference_in_changes_between_members_as_percent_of_their_mean_size": 12.4}}}]}